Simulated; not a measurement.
{"subject": "A step of wet etching: the Si–Si bond of Si(SiH₃)F₂–SiH₃, attacked in water by water, helped by F⁻, with 3 further water molecules", "context": "The cluster is a free molecule that stands for one site of silicon, with no lattice to hold it. The etchant is met in ammonium fluoride. Clusters and etchants are crossed systematically, so this needn't be a workable etch, and one step's rate isn't a film's etch rate.", "cluster_smiles": "F[Si:1](F)([SiH3])[SiH3:2]", "etchant_smiles": "[OH2:3].[F-]", "numbered_atoms": "1 is the centre, 2 leaves it, and 3 or an atom like it attacks. Protons on N, O, S and halogens are free to move, so the names are of the starting forms.", "total_charge": -1, "method": {"search": "A learned potential (OrbMol-v2), with a correction for the solvent that we fitted to DFT, searched at random for the complexes, intermediates and saddles, with protons passing directly or by way of the other molecules. It kept only paths on which the named etchant breaks the named bond, though a water may bind the centre too, and which leave the cluster's other bonds whole. So an attack by another of the molecules, on another bond or on a capping group may be faster. Most of that search ran on a quicker network that we taught to copy the potential, which then refined the lowest. All structures are closed shells, so no path by way of radicals, or of the solid's own electrons and holes, was searched.", "structures_and_vibrations": "B3LYP-D4 in PySCF, in a C-PCM continuum of water with SMD's radii (but at least 2 Å for metals), then converged the lowest candidates, followed each saddle downhill to both its ends by relaxations in short steps, and gave the vibrations, by differences of its forces. Its basis is def2-SVP on H to F, and def2-TZVP on heavier atoms without the main groups' f functions, with diffuse functions on N, chalcogens and halogens. Every structure, vibration and energy here is from DFT or beyond. ", "energies": "Final energies are single points by PySCF, in the def2-TZVPD basis with density fitting, in SMD's continuum of water at 25 °C, with SMD18's radii for Br and I and at least 2 Å for each metal. Elements past Kr have def2's scalar-relativistic core potentials, and there is no other relativity, no spin–orbit coupling and no counterpoise correction. The second continuum is C-PCM, with 1.2 times the van der Waals radii (1.32 Å for H, and at least 2.4 Å for metals) and no surface tensions. The values in a vacuum are on the same structures. There most ions with two or more negative charges don't bind their last electrons, which only the basis holds in. CCSD(T) is a composite estimate of its basis limit in a vacuum, with ωB97M-V's solvation energy added: Hartree–Fock in quadruple zeta, MP2's correlation extrapolated from triple and quadruple zeta (both by PySCF), and Psi4's DLPNO-CCSD(T) less its local MP2 in triple zeta, with its normal cut-offs, but for a tight one on pairs and looser ones on triples. The bases are jun-cc-pV(n+d)Z for H, B to F and Al to Cl, cc-pwCVnZ for the d block, and aug-cc-pwCVnZ less its highest diffuse shell for the heavier p block, with core potentials from Cu on. The d block's outer cores and the heavier p block's d shells are correlated, and other cores are frozen. On 14 small reactions of ours, the local approximation was 0.014 eV (0.6% of their mean size) from canonical CCSD(T) on average, and at most 0.04 eV (3%), and bound every complex a little too weakly.", "charges_and_bond_orders": "Charges, Wiberg's bond orders (both in intrinsic atomic orbitals) and frontier levels are ωB97M-V's in SMD. Atoms are numbered by their lines in that point's own structure, and angles are in degrees.", "free_energies": "A free energy adds to each method's energy the zero-point and thermal terms of a rigid rotor and harmonic oscillator, with Grimme's free-rotor entropy for soft modes, at 1 mol/L. Each state is the lowest arrangement that was found for it, with no symmetry number or entropy of conformers, so values are for one bond. Changes of conformer and of hydrogen bonds, the moves of protons away from an intermediate's centre or within the reactants' and products' complexes, and a metal's uptake of water are all taken to be fast.", "barriers_and_rates": "The barrier is the largest rise in free energy along the path, from the separate reactants, their complex, or any intermediate that is reached before that rise's top. B3LYP-D4, with estimated thermal terms, judges which minima off the path are so reached. But where such a minimum seemed deep enough to raise the barrier, and its way in lay within about 30 kJ/mol of that top, ωB97M-V at 25 °C settles it for all methods. Every method's barrier is along the path that is lowest by ωB97M-V, which needn't be its own lowest. Rates are Eyring's, with no tunnelling or recrossing. The continuum is that of pure water at 25 °C at every temperature, which is a rough stand-in for a hot or concentrated bath, and its own entropy is counted in the energy. Bringing molecules together costs a gas's entropy here, so a barrier from the separate reactants probably grows too fast with temperature, by roughly 15 kJ/mol in 100 K, and these rates give no reliable activation energy."}, "known_errors": "These calculations missed their check against measurements, in every method. On 31 measured rates of molecules in water, ωB97M-V's barriers are 13 kJ/mol (17%) off on average, which is over a hundredfold in rate. It orders 49 of 53 clearly different pairs of molecules' rates rightly, but its differences are about as far off as the measured ones are large. Against 19 etch rates of Si, Ge and their compounds, each taken as one site's barrier, it's 27 kJ/mol (30%) off, and orders only 16 of 21 clear pairs rightly, so it doesn't predict selectivities. Its 22 activation energies are 30 kJ/mol (51%) too low on average. No molecule tested an oxidation, fluoride's attack on Si, or any bond of Si or Ge but Si–O, and nothing tested HfO₂, ZrO₂, a low-k film or any III–V compound but AlN. For Si–Si and Si–H bonds, ωB97M-V's barriers are 4 kJ/mol (5%) off on average against five etch rates of silicon, in baths with no oxidant. Water's own path also runs in such a bath, so a barrier above water's doesn't mean that this etchant slows the step. In our own tests, three new searches in place of the one, with an earlier and less thorough way of following them up, moved 102 barriers by 4 kJ/mol (6%) on average, 13 of them by over 10, and by at most 26. Converging and vibrating the structures again in a triple-zeta basis on every atom moved 21 smaller cases' barriers by 1.2 kJ/mol (1.4%) on average, and by at most 4. The forces leave out the grid's response. Adding it, on a finer grid, moved 34 structures' free energies by 0.3 kJ/mol on average (0.4% of a typical barrier), and by at most 3.", "separate_reactants": {"about": "The zero of every level is the cluster alone at 1 mol/L, and the etchant together with its waters at 1 mol/L, each in the continuum. The etchant's waters are arranged as in a further search, for forms with fewer hydrogen bonds, whose softer vibrations lower the free energy. ", "cluster": {"centre": "Si2", "centre's_charge": 1.17, "centre's_neighbours": [{"atoms": "Si2–Si5", "group": "SiH₃, which leaves", "length_ang": 2.356, "bond_order": 0.94, "charge": 0.35}, {"atoms": "Si2–F1", "group": "F", "length_ang": 1.63, "bond_order": 0.62, "charge": -0.58, "hydrogen_bonds_accepted": 0, "angle_from_the_leaving_atom": 108}, {"atoms": "Si2–F3", "group": "F", "length_ang": 1.63, "bond_order": 0.62, "charge": -0.58, "hydrogen_bonds_accepted": 0, "angle_from_the_leaving_atom": 108}, {"atoms": "Si2–Si4", "group": "SiH₃", "length_ang": 2.356, "bond_order": 0.94, "charge": 0.35, "angle_from_the_leaving_atom": 120}], "highest_filled_eV": -9.652, "lowest_empty_eV": 0.825}, "etchant_with_its_waters": {"molecules": "F⁻ + 4 H₂O", "highest_filled_eV": -11.175, "imaginary_modes_counted_as_real_per_cm": ["52i", "10i"]}}, "mechanism": "associative: the centre takes a new group, and the bond breaks afterwards", "lowest_path_found": [{"point": "the reactants' complex", "molecules": "Si₃H₆F₂ + F⁻ + 4 H₂O", "free_energy_at_25_C_kJ_per_mol": {"ωB97M-V": 36.2, "PBE0-D3(BJ)": 45.5, "r²SCAN-D4": 38.4, "LC-ωPBE-D3(BJ)": 42.9, "CCSD(T)": 48.1, "ωB97M-V in C-PCM": 30.3}, "energy_without_thermal_terms_by_ωB97M-V_kJ_per_mol": -41.7, "centre": "Si2", "centre's_charge": 1.15, "centre's_neighbours": [{"atoms": "Si2–Si5", "group": "SiH₃, which leaves", "length_ang": 2.341, "bond_order": 0.94, "charge": 0.36}, {"atoms": "Si2–F1", "group": "F", "length_ang": 1.65, "bond_order": 0.58, "charge": -0.61, "hydrogen_bonds_accepted": 0, "angle_from_the_leaving_atom": 106}, {"atoms": "Si2–F3", "group": "F", "length_ang": 1.647, "bond_order": 0.59, "charge": -0.6, "hydrogen_bonds_accepted": 0, "angle_from_the_leaving_atom": 107}, {"atoms": "Si2–Si4", "group": "SiH₃", "length_ang": 2.343, "bond_order": 0.94, "charge": 0.36, "angle_from_the_leaving_atom": 129}]}, {"point": "saddle 1", "what": "Between the two ends of its descents, Si2–O10 forms, H17 moves from O6 to F7 and H23 moves from O10 to O6.", "unstable_mode_per_cm": "675i", "that_mode_mostly_changes": ["O10–H23", "O6–H23"], "free_energy_at_25_C_kJ_per_mol": {"ωB97M-V": 57.5, "PBE0-D3(BJ)": 52.8, "r²SCAN-D4": 46.4, "LC-ωPBE-D3(BJ)": 55.1, "CCSD(T)": 72.8, "ωB97M-V in C-PCM": 51.4}, "energy_without_thermal_terms_by_ωB97M-V_kJ_per_mol": -14.6, "centre": "Si2", "centre's_charge": 1.16, "centre's_neighbours": [{"atoms": "Si2–Si5", "group": "SiH₃, which leaves", "length_ang": 2.355, "bond_order": 0.92, "charge": 0.32}, {"atoms": "Si2–F1", "group": "F", "length_ang": 1.657, "bond_order": 0.58, "charge": -0.6, "hydrogen_bonds_accepted": 0, "angle_from_the_leaving_atom": 117}, {"atoms": "Si2–F3", "group": "F", "length_ang": 1.737, "bond_order": 0.46, "charge": -0.65, "hydrogen_bonds_accepted": 0, "angle_from_the_leaving_atom": 90}, {"atoms": "Si2–Si4", "group": "SiH₃", "length_ang": 2.354, "bond_order": 0.92, "charge": 0.31, "angle_from_the_leaving_atom": 125}, {"atoms": "Si2–O10", "group": "OH₂", "length_ang": 1.931, "bond_order": 0.41, "charge": -0.77, "hydrogen_bonds_accepted": 1, "angle_from_the_leaving_atom": 91}], "other_changing_bonds": [{"atoms": "O6–H17", "length_ang": 1.073, "bond_order": 0.58}, {"atoms": "O6–H23", "length_ang": 1.223, "bond_order": 0.41}, {"atoms": "F7–H17", "length_ang": 1.329, "bond_order": 0.26}, {"atoms": "O10–H23", "length_ang": 1.196, "bond_order": 0.43}]}, {"point": "intermediate 1", "what": "an adduct", "molecules": "Si₃H₇OF₂⁻ + HF + 3 H₂O", "free_energy_at_25_C_kJ_per_mol": {"ωB97M-V": 23.6, "PBE0-D3(BJ)": 24.0, "r²SCAN-D4": 18.7, "LC-ωPBE-D3(BJ)": 27.4, "CCSD(T)": 35.6, "ωB97M-V in C-PCM": 15.8}, "energy_without_thermal_terms_by_ωB97M-V_kJ_per_mol": -58.1, "centre": "Si2", "centre's_charge": 1.17, "centre's_neighbours": [{"atoms": "Si2–Si5", "group": "SiH₃, which leaves", "length_ang": 2.355, "bond_order": 0.91, "charge": 0.31}, {"atoms": "Si2–F1", "group": "F", "length_ang": 1.761, "bond_order": 0.44, "charge": -0.67, "hydrogen_bonds_accepted": 0, "angle_from_the_leaving_atom": 89}, {"atoms": "Si2–F3", "group": "F", "length_ang": 1.795, "bond_order": 0.4, "charge": -0.63, "hydrogen_bonds_accepted": 1, "angle_from_the_leaving_atom": 91}, {"atoms": "Si2–Si4", "group": "SiH₃", "length_ang": 2.356, "bond_order": 0.91, "charge": 0.31, "angle_from_the_leaving_atom": 124}, {"atoms": "Si2–O10", "group": "OH", "length_ang": 1.711, "bond_order": 0.66, "charge": -0.84, "hydrogen_bonds_accepted": 2, "angle_from_the_leaving_atom": 118}]}, {"point": "saddle 2", "what": "Between the two ends of its descents, Si2–Si5 breaks.", "unstable_mode_per_cm": "141i", "that_mode_mostly_changes": ["Si2–Si5"], "free_energy_at_25_C_kJ_per_mol": {"ωB97M-V": 70.4, "PBE0-D3(BJ)": 70.2, "r²SCAN-D4": 64.1, "LC-ωPBE-D3(BJ)": 92.0, "CCSD(T)": 86.7, "ωB97M-V in C-PCM": 59.4}, "energy_without_thermal_terms_by_ωB97M-V_kJ_per_mol": -2.5, "centre": "Si2", "centre's_charge": 1.6, "centre's_neighbours": [{"atoms": "Si2–Si5", "group": "SiH₃, which leaves", "length_ang": 3.747, "bond_order": 0.08, "charge": -0.3}, {"atoms": "Si2–F1", "group": "F", "length_ang": 1.616, "bond_order": 0.62, "charge": -0.58, "hydrogen_bonds_accepted": 0, "angle_from_the_leaving_atom": 80}, {"atoms": "Si2–F3", "group": "F", "length_ang": 1.632, "bond_order": 0.6, "charge": -0.6, "hydrogen_bonds_accepted": 0, "angle_from_the_leaving_atom": 171}, {"atoms": "Si2–Si4", "group": "SiH₃", "length_ang": 2.329, "bond_order": 0.93, "charge": 0.31, "angle_from_the_leaving_atom": 66}, {"atoms": "Si2–O8", "group": "OH", "length_ang": 1.625, "bond_order": 0.78, "charge": -0.91, "hydrogen_bonds_accepted": 1, "angle_from_the_leaving_atom": 83}]}, {"point": "intermediate 2", "what": "an intermediate with the bond broken and a new group on the centre", "molecules": "Si₂H₄OF₂ + SiH₃⁻ + HF + 3 H₂O", "free_energy_at_25_C_kJ_per_mol": {"ωB97M-V": 58.7, "PBE0-D3(BJ)": 57.5, "r²SCAN-D4": 50.1, "LC-ωPBE-D3(BJ)": 77.0, "CCSD(T)": 72.1, "ωB97M-V in C-PCM": 46.5}, "energy_without_thermal_terms_by_ωB97M-V_kJ_per_mol": -8.3, "centre": "Si2", "centre's_charge": 1.64, "centre's_neighbours": [{"atoms": "Si2–Si5", "group": "SiH₃, which leaves", "length_ang": 4.224, "bond_order": 0, "charge": -0.26}, {"atoms": "Si2–F1", "group": "F", "length_ang": 1.611, "bond_order": 0.63, "charge": -0.58, "hydrogen_bonds_accepted": 0, "angle_from_the_leaving_atom": 60}, {"atoms": "Si2–F3", "group": "F", "length_ang": 1.62, "bond_order": 0.62, "charge": -0.59, "hydrogen_bonds_accepted": 0, "angle_from_the_leaving_atom": 158}, {"atoms": "Si2–Si4", "group": "SiH₃", "length_ang": 2.337, "bond_order": 0.92, "charge": 0.31, "angle_from_the_leaving_atom": 70}, {"atoms": "Si2–O6", "group": "OH", "length_ang": 1.619, "bond_order": 0.79, "charge": -0.92, "hydrogen_bonds_accepted": 1, "angle_from_the_leaving_atom": 91}], "imaginary_modes_counted_as_real_per_cm": ["52i"]}, {"point": "saddle 3", "what": "Between the two ends of its descents, H21 moves from O9 to Si5.", "unstable_mode_per_cm": "560i", "that_mode_mostly_changes": ["Si5–H21", "O9–H21"], "free_energy_at_25_C_kJ_per_mol": {"ωB97M-V": 57.5, "PBE0-D3(BJ)": 54.0, "r²SCAN-D4": 44.7, "LC-ωPBE-D3(BJ)": 71.8, "CCSD(T)": 66.9, "ωB97M-V in C-PCM": 43.2}, "energy_without_thermal_terms_by_ωB97M-V_kJ_per_mol": 0.3, "note": "By ωB97M-V, with the thermal terms, it lies under a neighbouring minimum, and so is no barrier from that side.", "centre": "Si2", "centre's_charge": 1.63, "centre's_neighbours": [{"atoms": "Si2–Si5", "group": "SiH₃, which leaves", "length_ang": 4.175, "bond_order": 0, "charge": -0.12}, {"atoms": "Si2–F1", "group": "F", "length_ang": 1.621, "bond_order": 0.62, "charge": -0.59, "hydrogen_bonds_accepted": 0, "angle_from_the_leaving_atom": 146}, {"atoms": "Si2–F3", "group": "F", "length_ang": 1.624, "bond_order": 0.61, "charge": -0.59, "hydrogen_bonds_accepted": 0, "angle_from_the_leaving_atom": 100}, {"atoms": "Si2–Si4", "group": "SiH₃", "length_ang": 2.337, "bond_order": 0.91, "charge": 0.3, "angle_from_the_leaving_atom": 88}, {"atoms": "Si2–O9", "group": "OH", "length_ang": 1.604, "bond_order": 0.85, "charge": -0.94, "hydrogen_bonds_accepted": 1, "angle_from_the_leaving_atom": 39}], "other_changing_bonds": [{"atoms": "Si5–H21", "length_ang": 1.972, "bond_order": 0.41}, {"atoms": "O9–H21", "length_ang": 1.133, "bond_order": 0.49}]}, {"point": "the products' complex", "molecules": "Si₂H₃OF₂⁻ + SiH₄ + HF + 3 H₂O", "free_energy_at_25_C_kJ_per_mol": {"ωB97M-V": -86.5, "PBE0-D3(BJ)": -70.8, "r²SCAN-D4": -87.4, "LC-ωPBE-D3(BJ)": -73.5, "CCSD(T)": -78.5, "ωB97M-V in C-PCM": -96.3}, "energy_without_thermal_terms_by_ωB97M-V_kJ_per_mol": -147.3, "centre": "Si2", "centre's_charge": 1.61, "centre's_neighbours": [{"atoms": "Si2–Si5", "group": "SiH₄, which leaves", "length_ang": 4.104, "bond_order": 0, "charge": 0.56}, {"atoms": "Si2–F1", "group": "F", "length_ang": 1.628, "bond_order": 0.6, "charge": -0.59, "hydrogen_bonds_accepted": 0}, {"atoms": "Si2–F3", "group": "F", "length_ang": 1.629, "bond_order": 0.6, "charge": -0.59, "hydrogen_bonds_accepted": 0}, {"atoms": "Si2–Si4", "group": "SiH₃", "length_ang": 2.336, "bond_order": 0.92, "charge": 0.3}, {"atoms": "Si2–O8", "group": "O", "length_ang": 1.584, "bond_order": 0.94, "charge": -0.99, "hydrogen_bonds_accepted": 2}]}], "barrier": {"at_25_C_kJ_per_mol": {"ωB97M-V": 70.4, "PBE0-D3(BJ)": 70.2, "r²SCAN-D4": 64.1, "LC-ωPBE-D3(BJ)": 92.0, "CCSD(T)": 86.7, "ωB97M-V in C-PCM": 62.6}, "range_over_the_methods_kJ_per_mol": 29.4, "that_range_as_percent_of_ωB97M-V's_barrier": 42, "by_ωB97M-V_it_runs": "from the separate reactants to saddle 2", "its_parts_by_ωB97M-V_kJ_per_mol": {"energy_in_a_vacuum": -85.1, "the_continuum": 82.5, "zero_point_energy": 4.1, "thermal_enthalpy": -8.5, "minus_T_times_entropy": 77.4}, "the_same_rise_by_the_structures'_B3LYP-D4_kJ_per_mol": 89.8}, "rates": [{"celsius": 25, "barrier_by_ωB97M-V_kJ_per_mol": 70.4, "log10_of_the_rate_per_second_with_1_mol_per_L_of_etchant": {"ωB97M-V": 0.5, "PBE0-D3(BJ)": 0.5, "r²SCAN-D4": 1.6, "LC-ωPBE-D3(BJ)": -3.3, "CCSD(T)": -2.4, "ωB97M-V in C-PCM": 1.8}, "log10_of_the_dilute_rate_constant_from_the_separate_reactants_by_ωB97M-V_L_per_mol_s": 0.5}, {"celsius": 80, "barrier_by_ωB97M-V_kJ_per_mol": 83.8, "log10_of_the_rate_per_second_with_1_mol_per_L_of_etchant": {"ωB97M-V": 0.5, "PBE0-D3(BJ)": 0.5, "r²SCAN-D4": 1.4, "LC-ωPBE-D3(BJ)": -2.7, "CCSD(T)": -1.9, "ωB97M-V in C-PCM": 2.1}}], "another_path": {"mechanism": "associative: the centre takes a new group, and the bond breaks afterwards", "points": ["the reactants' complex", "saddle 1", "intermediate 1", {"point": "saddle 4", "what": "Between the two ends of its descents, Si2–Si5 breaks, H18 moves from F7 to O6 and H23 moves from O10 to Si5.", "unstable_mode_per_cm": "80i", "that_mode_mostly_changes": ["Si2–Si5", "Si5–H23"], "free_energy_at_25_C_kJ_per_mol": {"ωB97M-V": 70.9, "PBE0-D3(BJ)": 72.3, "r²SCAN-D4": 67.0, "LC-ωPBE-D3(BJ)": 92.4, "CCSD(T)": 82.1, "ωB97M-V in C-PCM": 59.8}, "energy_without_thermal_terms_by_ωB97M-V_kJ_per_mol": -4.1, "centre": "Si2", "centre's_charge": 1.58, "centre's_neighbours": [{"atoms": "Si2–Si5", "group": "SiH₃, which leaves", "length_ang": 3.447, "bond_order": 0.13, "charge": -0.27}, {"atoms": "Si2–F1", "group": "F", "length_ang": 1.617, "bond_order": 0.62, "charge": -0.58, "hydrogen_bonds_accepted": 0, "angle_from_the_leaving_atom": 83}, {"atoms": "Si2–F3", "group": "F", "length_ang": 1.632, "bond_order": 0.59, "charge": -0.58, "hydrogen_bonds_accepted": 1, "angle_from_the_leaving_atom": 173}, {"atoms": "Si2–Si4", "group": "SiH₃", "length_ang": 2.327, "bond_order": 0.93, "charge": 0.32, "angle_from_the_leaving_atom": 74}, {"atoms": "Si2–O10", "group": "OH", "length_ang": 1.643, "bond_order": 0.74, "charge": -0.89, "hydrogen_bonds_accepted": 1, "angle_from_the_leaving_atom": 72}], "other_changing_bonds": [{"atoms": "Si5–H23", "length_ang": 2.466, "bond_order": 0.1}, {"atoms": "O6–H18", "length_ang": 1.361, "bond_order": 0.3}, {"atoms": "F7–H18", "length_ang": 1.04, "bond_order": 0.52}]}, "the products' complex"], "barrier_at_25_C_kJ_per_mol": {"ωB97M-V": 70.9, "PBE0-D3(BJ)": 72.3, "r²SCAN-D4": 67.0, "LC-ωPBE-D3(BJ)": 92.4, "CCSD(T)": 82.1, "ωB97M-V in C-PCM": 63.0}}, "other_minima": [{"point": "intermediate 3", "what": "an adduct", "molecules": "Si₃H₆F₃⁻ + 4 H₂O", "free_energy_at_25_C_kJ_per_mol": {"ωB97M-V": 0.3, "PBE0-D3(BJ)": 7.6, "r²SCAN-D4": 1.4, "LC-ωPBE-D3(BJ)": 9.1, "CCSD(T)": 9.2, "ωB97M-V in C-PCM": -3.2}, "energy_without_thermal_terms_by_ωB97M-V_kJ_per_mol": -81.5, "centre": "Si2", "centre's_charge": 1.2, "centre's_neighbours": [{"atoms": "Si2–Si5", "group": "SiH₃, which leaves", "length_ang": 2.356, "bond_order": 0.92, "charge": 0.3}, {"atoms": "Si2–F1", "group": "F", "length_ang": 1.668, "bond_order": 0.57, "charge": -0.58, "hydrogen_bonds_accepted": 1, "angle_from_the_leaving_atom": 118}, {"atoms": "Si2–F3", "group": "F", "length_ang": 1.756, "bond_order": 0.45, "charge": -0.64, "hydrogen_bonds_accepted": 1, "angle_from_the_leaving_atom": 93}, {"atoms": "Si2–Si4", "group": "SiH₃", "length_ang": 2.352, "bond_order": 0.92, "charge": 0.33, "angle_from_the_leaving_atom": 125}, {"atoms": "Si2–F7", "group": "F", "length_ang": 1.791, "bond_order": 0.42, "charge": -0.63, "hydrogen_bonds_accepted": 1, "angle_from_the_leaving_atom": 88}]}], "net_reaction": {"about": "That bond's reaction with the neutral reagent, between separate molecules in the continuum with no explicit water, each at 1 mol/L but for water, which is pure. Against eight measured equilibria, ωB97M-V's net reactions are 28 kJ/mol (109%) too favourable for the four in which HF replaces a borate's OH, and 6 (47%) off on average for the rest.", "smiles": "F[Si](F)([SiH3])[SiH3] + O >> O[Si](F)(F)[SiH3] + [SiH4]", "free_energy_at_25_C_kJ_per_mol": {"ωB97M-V": -133.8, "PBE0-D3(BJ)": -112.8, "r²SCAN-D4": -127.5, "LC-ωPBE-D3(BJ)": -120.1, "CCSD(T)": -129.5, "ωB97M-V in C-PCM": -138.4}, "energy_without_thermal_terms_by_ωB97M-V_kJ_per_mol": -118.2}, "other_saddles_or_held_points": {"about": "These are the structures' own B3LYP-D4 energies, with no thermal terms, above the reactants' complex. None is on the paths above.", "list": [{"between": ["the reactants' complex", "intermediate 3"], "is_a_saddle": false, "energy_kJ_per_mol": 11.4, "changing_bonds_ang": ["Si–F 3.28"]}, {"between": ["the reactants' complex", "an adduct"], "is_a_saddle": false, "energy_kJ_per_mol": 12.0, "changing_bonds_ang": ["Si–O 3.37"]}, {"between": ["intermediate 2", "an adduct"], "is_a_saddle": false, "energy_kJ_per_mol": 72.4, "changing_bonds_ang": ["Si–Si 3.82"]}]}, "starts_in_the_search": 7715, "series": ["Si–SiH₃, with F or SiH₃ on the centre, in which what changes is the number of SiH₃ groups on the centre", "Si(SiH₃)–SiH₃, with H or F on the centre, in which what changes is the number of F groups on the centre", "Si(SiH₃)–SiH₃, with OH or F on the centre, in which what changes is the number of F groups on the centre", "MF₂ with two M′H₃ groups, one of which leaves, in which what changes is the elements M and M′", "Si(SiH₃)F₂–SiH₃ with each etchant"], "structures_ang": {"the separate cluster": ["F 0.910 0.989 1.767", "Si 0.670 0.075 0.439", "F 2.112 -0.649 0.212", "Si 0.292 1.518 -1.384", "Si -0.909 -1.588 0.980", "H 1.452 2.432 -1.536", "H -0.944 2.298 -1.127", "H 0.124 0.700 -2.611", "H -2.196 -0.929 1.316", "H -0.420 -2.374 2.141", "H -1.090 -2.474 -0.197"], "the reactants' complex": ["F 0.599 1.482 -3.111", "Si -0.320 0.664 -2.011", "F -1.567 0.234 -2.999", "Si 0.861 -1.303 -1.533", "Si -1.154 2.290 -0.549", "O 0.011 -3.210 2.240", "F -0.938 -0.787 2.165", "O 1.870 1.375 -0.329", "O 1.256 0.566 2.210", "O -1.879 -0.736 -0.234", "H 1.045 -1.514 -0.080", "H 0.129 -2.470 -2.094", "H 2.199 -1.255 -2.182", "H -0.914 1.974 0.876", "H -0.526 3.605 -0.853", "H -2.621 2.432 -0.760", "H -0.356 -2.284 2.211", "H 0.563 -3.273 1.447", "H 2.101 2.314 -0.289", "H 1.676 1.113 0.608", "H 0.403 0.038 2.198", "H 1.926 -0.047 2.547", "H -1.555 -0.736 0.714", "H -2.809 -0.470 -0.193"], "saddle 1": ["F -2.429 -1.893 0.352", "Si -1.438 -1.200 -0.781", "F -2.693 -1.306 -1.978", "Si -1.478 1.144 -0.992", "Si -0.079 -2.648 -2.047", "O -0.490 0.192 2.609", "F 0.884 2.156 2.750", "O 2.167 0.239 -0.636", "O 2.268 2.709 0.644", "O -0.080 -1.067 0.586", "H -1.000 1.507 -2.355", "H -0.660 1.899 -0.009", "H -2.884 1.625 -0.881", "H 1.092 -3.185 -1.301", "H 0.444 -1.914 -3.233", "H -0.869 -3.803 -2.556", "H 0.109 1.080 2.663", "H -1.421 0.465 2.640", "H 2.230 1.119 -0.198", "H 1.439 -0.213 -0.167", "H 3.162 2.929 0.944", "H 1.750 2.518 1.479", "H -0.296 -0.432 1.575", "H 0.270 -1.920 0.895"], "intermediate 1": ["F 2.909 0.371 0.017", "Si 1.201 0.561 -0.365", "F -0.551 0.735 -0.713", "Si 1.389 -0.556 -2.430", "Si 1.436 2.888 -0.082", "O -1.188 0.627 2.756", "F -3.616 -0.287 1.604", "O -2.479 -1.065 -0.356", "O -0.590 -2.748 0.586", "O 0.771 -0.379 0.999", "H 1.013 0.350 -3.555", "H 2.749 -1.084 -2.738", "H 0.446 -1.712 -2.488", "H 2.025 3.199 1.253", "H 2.380 3.442 -1.097", "H 0.172 3.669 -0.198", "H -2.052 0.332 2.410", "H -0.532 0.272 2.120", "H -1.893 -1.811 -0.058", "H -1.828 -0.355 -0.573", "H -0.137 -3.243 -0.114", "H -0.027 -1.952 0.741", "H 1.544 -0.616 1.535", "H -3.143 -0.634 0.745"], "saddle 2": ["F 1.498 2.350 1.523", "Si -0.005 1.800 1.745", "F -0.314 2.419 3.223", "Si -1.610 2.676 0.303", "Si 0.514 0.925 -1.860", "O 2.314 -0.889 0.544", "F -1.772 -1.388 1.188", "O 0.118 0.193 1.955", "O 1.305 -3.189 -0.524", "O -1.099 -2.194 -0.919", "H -2.283 1.602 -0.461", "H -1.000 3.684 -0.594", "H -2.642 3.367 1.133", "H 0.313 1.928 -2.994", "H -0.599 -0.032 -2.331", "H 1.644 0.142 -2.543", "H 2.166 -0.278 -0.204", "H 1.621 -0.607 1.178", "H -1.467 -1.770 0.193", "H -0.625 -0.413 1.673", "H 1.735 -2.404 -0.095", "H 1.316 -3.889 0.147", "H -0.935 -1.408 -1.489", "H -0.195 -2.624 -0.791"], "intermediate 2": ["F 2.694 1.491 -0.181", "Si 1.117 1.774 -0.022", "F 1.042 3.389 0.093", "Si -0.148 1.109 -1.871", "Si 2.442 -1.990 -1.406", "O 0.699 1.124 1.402", "F -1.525 -2.320 0.826", "O -1.703 1.485 2.275", "O 0.706 -1.700 1.327", "O -3.026 -0.101 0.537", "H -1.390 1.925 -1.852", "H -0.491 -0.325 -1.764", "H 0.599 1.384 -3.122", "H 2.401 -0.779 -2.333", "H 3.955 -2.201 -1.436", "H 2.084 -3.040 -2.456", "H 0.725 -0.727 1.469", "H -0.239 1.290 1.767", "H -2.263 0.948 1.651", "H -1.991 2.404 2.157", "H 1.281 -1.841 0.477", "H -0.508 -2.034 1.048", "H -3.934 -0.318 0.797", "H -2.526 -0.947 0.617"], "saddle 3": ["F 1.030 1.867 2.165", "Si -0.122 1.921 1.026", "F -0.446 3.510 0.940", "Si -2.037 0.820 1.788", "Si -1.208 0.783 -2.842", "O 1.376 -1.683 1.262", "F 2.303 -3.884 1.662", "O 2.880 0.012 -0.265", "O 0.526 1.414 -0.351", "O -0.767 -1.779 -0.417", "H -2.685 1.636 2.846", "H -1.665 -0.503 2.343", "H -2.973 0.647 0.650", "H -0.489 1.103 -4.135", "H -2.374 1.745 -2.933", "H -1.902 -0.504 -3.240", "H 0.585 -1.734 0.665", "H 1.916 -2.962 1.481", "H 3.550 0.542 0.194", "H 2.016 -1.105 0.773", "H -0.118 1.098 -1.229", "H 2.099 0.608 -0.358", "H -0.753 -1.005 -1.017", "H -0.744 -2.547 -1.009"], "the products' complex": ["F -2.756 -0.333 -0.116", "Si -1.952 0.502 -1.260", "F -3.019 0.452 -2.490", "Si -1.730 2.720 -0.565", "Si -0.653 -0.935 2.358", "O 1.709 1.140 -1.198", "F 0.030 -2.470 -1.496", "O -0.594 -0.215 -1.648", "O 1.975 -2.795 0.408", "O 3.008 -0.213 0.793", "H -0.882 2.776 0.651", "H -1.093 3.516 -1.645", "H -3.065 3.295 -0.258", "H -1.836 -0.332 3.022", "H -1.055 -2.182 1.667", "H -0.088 0.030 1.389", "H 0.369 -1.250 3.387", "H 0.881 0.637 -1.409", "H 2.211 1.163 -2.026", "H -0.289 -1.404 -1.569", "H 1.272 -2.674 -0.266", "H 2.331 -1.891 0.562", "H 2.678 0.159 1.625", "H 2.547 0.305 0.084"], "saddle 4": ["F 1.678 -2.421 -1.138", "Si 0.729 -1.216 -0.626", "F 0.421 -0.454 -2.035", "Si -1.277 -1.980 0.273", "Si 1.524 -2.476 2.483", "O 0.515 2.467 0.382", "F 0.888 3.559 -1.722", "O -2.048 1.776 -0.126", "O -1.136 1.904 -2.737", "O 1.603 -0.077 0.174", "H -2.353 -1.927 -0.756", "H -1.652 -1.113 1.412", "H -1.113 -3.385 0.716", "H 0.435 -2.706 3.521", "H 1.734 -3.928 2.072", "H 2.704 -2.366 3.444", "H 0.972 1.594 0.354", "H 0.760 3.097 -0.799", "H -2.728 2.443 0.055", "H -1.876 1.834 -1.097", "H -0.674 1.049 -2.719", "H -0.430 2.553 -2.541", "H 1.777 -0.466 1.076", "H -0.453 2.240 0.333"], "intermediate 3": ["F -0.846 -1.435 -0.114", "Si -0.337 -0.520 1.185", "F 1.033 -1.603 1.366", "Si -1.264 -1.100 3.268", "Si 1.044 1.343 0.776", "O 2.652 -2.003 -0.894", "F -1.752 0.545 0.923", "O -2.293 1.802 -1.442", "O -0.870 -0.243 -2.684", "O 1.863 -0.023 -2.711", "H -1.321 0.101 4.150", "H -2.666 -1.577 3.099", "H -0.515 -2.155 4.004", "H 0.658 2.055 -0.474", "H 0.876 2.319 1.892", "H 2.495 1.024 0.687", "H 2.370 -1.284 -1.504", "H 2.100 -1.884 -0.098", "H -2.126 1.420 -0.553", "H -0.915 -0.845 -1.919", "H -1.831 2.654 -1.436", "H -1.351 0.555 -2.363", "H 2.121 0.870 -2.439", "H 0.873 -0.014 -2.721"]}, "run_times": ["search by a learned potential (OrbMol-v2) plus a model of solvation (24 atoms): 553 s on 32 vCPUs (AMD EPYC).", "convergence of saddles, with the descents to their ends, by B3LYP-D4 in C-PCM water, in PySCF, 7 runs (24 atoms): 262 to 1,090 s each on 8 vCPUs (AMD EPYC, Intel Xeon).", "relaxation of the lowest candidates by B3LYP-D4 in C-PCM water, in PySCF, 5 runs (24 atoms): 295 to 630 s each on 8 vCPUs (AMD EPYC, Intel Xeon).", "vibrations by B3LYP-D4 in C-PCM water, in PySCF, 9 runs (24 atoms): 570 to 701 s each on 16 vCPUs (AMD EPYC, Intel Xeon).", "search by a learned potential (OrbMol-v2) plus a model of solvation, 2 runs (11 to 13 atoms): 17 to 417 s each on 16 vCPUs (AMD EPYC).", "relaxation of the lowest candidates by B3LYP-D4 in C-PCM water, in PySCF, 5 runs (3 to 13 atoms): 15 to 125 s each on 4 vCPUs (AMD EPYC).", "vibrations by B3LYP-D4 in C-PCM water, in PySCF, 5 runs (3 to 13 atoms): 7 to 176 s each on 4 vCPUs (AMD EPYC).", "search by a learned potential (OrbMol-v2) plus a model of solvation, 3 runs (3 to 9 atoms): 10 to 184 s each on 4 vCPUs (AMD EPYC).", "def2-TZVPD single points in PySCF, in four functionals in SMD water, and in ωB97M-V also in C-PCM and a vacuum, 14 runs (3 to 24 atoms): 18 to 759 s each on 4 vCPUs (AMD EPYC, Intel Xeon)."]}